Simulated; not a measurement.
{"formula": "Ni3RhZn", "space_group": "P2_1/m", "property": "plasma frequency and Fermi velocity", "method": {"name": "r²SCAN", "program": "The DFT code and BoltzTraP2 26.3.1", "known_error": "In our tests on 28 metals, its plasma frequencies missed the measured ones by 13% in the median and were mostly too high, most of all in the magnets Fe and FeSn, at 1.7 and 2.6 times the measured."}, "notes": ["BoltzTraP2 interpolated the bands from 3807 irreducible k-points. The sums over the Fermi surface are at 300 K, without spin–orbit coupling. The plasma frequency is Drude's, unscreened. All electrons are taken to have one mean free path λ, which isn't calculated. Correlations that make electrons heavier are left out.", "These are the figures of the magnetic order that is given, and can change much with that order.", "The remaining notes are on the crystal's structure and ground state.", "r²SCAN can give a metal moments that are too large, or that the real one lacks, and can choose the wrong order."], "structure": {"cell": {"a": 4.422, "b": 4.176, "c": 6.711, "beta": 109}, "sites": [["Ni", "2e", 0.0373, 0.25, 0.4017], ["Ni", "2e", 0.6398, 0.25, 0.5936], ["Ni", "2e", 0.8393, 0.25, 0.0024], ["Rh", "2e", 0.2336, 0.25, 0.7958], ["Zn", "2e", 0.4267, 0.25, 0.2048]], "relaxed_in": "r²SCAN", "starting_structure": "a calculated one from the Alexandria database"}, "values": {"plasma_frequency_eV": 4.35, "rms_fermi_velocity_1e5_m_per_s": 3.11, "resistivity_times_mean_free_path_1e-16_ohm_m2": 10.4, "lowest_plasma_frequency_eV": 3.92, "highest_plasma_frequency_eV": 4.65, "resistivity_times_mean_free_path_along_best_axis_1e-16_ohm_m2": 8.65, "resistivity_times_mean_free_path_along_worst_axis_1e-16_ohm_m2": 12.2, "spin_polarisation_of_current_percent": 53}, "ground_state": {"method": "r²SCAN", "program": "dft", "energy_above_hull_meV_per_atom": 95, "magnetic_order": "ferromagnetic"}, "notes_on_the_results": {"notes": ["The plasma frequency is 4.65 eV along b, 4.46 normal to the ab plane and 3.92 along a, with a root mean square of 4.35.", "The resistivity times λ is 8.65 × 10⁻¹⁶ Ω m² along b, 11.0 at 3° from the normal to the ab plane and 12.2 at 3° from a, with a harmonic mean of 10.4.", "The mean plasma frequency is 3.81 eV for the majority spin and 2.10 eV for the minority spin, which add in squares. In these sums the two spins have 0.22 and 0.66 states per eV and atom, with root-mean-square velocities of 5.46 and 1.74 × 10⁵ m/s. With one relaxation time, the current's spin polarisation is 53%, in favour of the majority spin."]}, "run_times": {"this_property": ["r²SCAN single point with band energies, 18 runs (10 atoms, 768 k-points, spin-polarised): from 22 s (bands at 423 k-points) to 98 s (bands at 320 k-points) on 16 vCPUs, summing to 17 min.", "BoltzTraP2, band interpolation and Boltzmann transport, 3 runs (10 atoms, 20 bands): from 22 s (185 irreducible k-points) to 24 s (1,292 irreducible k-points) on 4 vCPUs (Intel Xeon), summing to 70 s.", "BoltzTraP2, band interpolation and Boltzmann transport (10 atoms, 20 bands, 3,807 irreducible k-points): 59 s on 32 vCPUs (AMD EPYC).", "Together these used 5.2 vCPU-hours."]}}